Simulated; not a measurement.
{"formula": "Zn2SnSe4", "space_group": "I-4", "property": "point defect", "of": {"defect": "Zn on Sn's site"}, "method": {"name": "r²SCAN+rVV10 supercell at one k-point, searched from several starting structures in PBEsol, corrected for its size, and set against HSE06's band edges", "program": "VASP 6.6.1, with our DFT code for the band edges and the permittivity, and pydefect 0.10.1 for the correction", "known_error": "This sort of defect wasn't checked systematically, but donors' levels deeper than 0.1 eV were 0.4 eV from measured ones on average, and anion vacancies' 0.6 eV, and localised holes were up to 0.8 eV too deep; formation energies were 0.5 eV off for Schottky and Frenkel pairs, nearly all in halides, and a like calculation of neutral oxygen vacancies was 0.8 eV off."}, "notes": ["Charges from +2 to −2 were calculated, in a supercell of 56 atoms whose images lie 11.2 Å apart. There, at one mean-value k-point, away from Γ, VASP relaxed 15 defect structures with PBEsol, and then, with r²SCAN+rVV10, the best at each charge that the defect held. A relaxation stops, often at its first step in the second functional, once it is predicted to gain under 4 meV more in the first or 8 meV in the second, and that gain is counted. One that runs out of steps may have up to 50 meV left. The size correction (after Kumagai and Oba) uses a static permittivity of 10.3 to 10.5 by axis.", "Only the nearest neighbours are listed, so longer bonds may be left out.", "The remaining notes are on the crystal's structure and ground state.", "The gap in r²SCAN+rVV10 is typically 20 to 30% too narrow, by our tests.", "With spin–orbit coupling a gap in r²SCAN+rVV10 is usually too narrow, so it needn't be nearer the real one than the gap without."], "caution": "Some of these results are doubtful; see the notes after them.", "values": {"host_band_gap_eV": 1.77, "stable_charges": [0, -1, -2], "further_charges_may_be_stable": true, "transition_levels": [{"charges": "0/-1", "above_valence_band_eV": null, "below_conduction_band_eV": null}, {"charges": "-1/-2", "above_valence_band_eV": 0.93, "below_conduction_band_eV": 0.84, "kind": "hole localised at the defect"}], "formation_energy_with_fermi_level_at_valence_band_top_eV": {"0": null, "-1": 2.26, "-2": 3.19}, "formation_energy_with_fermi_level_in_mid_gap_eV": 1.38, "growth_for_these_energies": {"favours_the_defect": "most", "chemical_potentials_from_elements_at_0_K_eV": {"Zn": -1.66, "Sn": -1.33}, "in_equilibrium_with": ["the phases into which the crystal would decompose, in its place", "elemental Se", "solid SnSe₂ from the Materials Project", "solid ZnSe from the Materials Project"]}, "opposite_growth": {"chemical_potentials_from_elements_at_0_K_eV": {"Zn": -1.28, "Sn": -0.58}, "in_equilibrium_with": ["the phases into which the crystal would decompose, in its place", "solid ZnSe from the Materials Project", "solid SnSe from the Materials Project"], "adds_to_formation_energy_eV": 0.37}, "unpaired_electrons": {"-1": 1, "-2": 0}, "capture_of_a_carrier": {"charge_before": -1, "captures": "electron", "zero_phonon_line_eV": 0.84, "relaxation_energy_eV": 0.34, "mean_phonon_energy_meV": 17, "huang_rhys_factor": 20.4, "classical_barrier_to_nonradiative_capture_eV": 0.18, "emission_peak_if_radiative_eV": 0.5, "emission_width_at_300_K_eV": 0.32}}, "structure": {"cell": {"a": 5.586, "c": 11.244}, "sites": [["Zn", "2a", 0, 0, 0], ["Zn", "2c", 0, 0.5, 0.25], ["Sn", "2b", 0, 0, 0.5], ["Se", "8g", 0.2277, 0.2586, 0.8634]], "relaxed_in": "r²SCAN+rVV10", "starting_structure": "a calculated one from the Alexandria database"}, "ground_state": {"method": "r²SCAN+rVV10", "program": "our DFT code", "energy_above_hull_meV_per_atom": 27, "magnetic_order": "none"}, "notes_on_the_results": {"notes": ["Aligned by the mean electrostatic potential, HSE06's valence-band top lies 0.29 eV below r²SCAN+rVV10's, and its conduction-band bottom 0.23 eV above r²SCAN+rVV10's, whose gap is 1.25 eV with the supercell's settings. These values leave out spin–orbit coupling, which narrows the ground state's gap by 0.11 eV. Unless it is said below, a deep level stays put while those edges move, so its depth changes by that edge's shift.", "The level (0/−1) isn't given: a further hole may well be held like the one before it, but this method can't show how deeply. At the level (−1/−2) the hole is localised on a single Se (one with 3 Zn neighbours). Its energy is taken from the orbital that it empties, in the distorted cell with that orbital filled, since r²SCAN would spread it out, and moves with the valence-band top from r²SCAN to HSE06. It isn't known whether the defect can turn positive.", "At a charge of −2, it has 4 Se at 2.45 Å, where Sn had 4 Se at 2.55 Å. At a charge of −1 the defect has the localised hole. 52% of its orbital is on one Se, with 17% in all on two more Se nearby. The first Se's 3 bonds to Zn, of 2.38 to 2.45 Å, lengthen by 0.05 Å. The Se moves 0.31 Å relative to those neighbours.", "These energies put the crystal 27 meV per atom above its competing phases of other formulas, which is within the functional's error, so it is taken as level with them, which narrows the chemical potentials' range or fixes them.", "At a charge of −1 the defect can capture an electron from the conduction-band bottom, which frees 0.84 eV. The atoms then move, by 3.8 amu^½ Å in mass-weighted distance, and give 0.34 eV to phonons, so the emission peaks at 0.50 eV. Of that relaxation, 0.09 eV is the correction for the cell's size, mostly for the ions' polarisation beyond it. The motion and its forces are only those within the cell. By the forces that set off that motion, the phonons' mean energy is 17 meV, and so the Huang–Rhys factor is 20. That makes the band 0.18 eV wide at half its height in the cold, and 0.32 eV at 300 K. The two states' parabolas cross 0.18 eV up, which is the classical barrier to capture without light. Any error in HSE06's gap passes into these energies. Stiff modes rule the phonons' mean energy, so the Huang–Rhys factor is a lower bound. In our tests in GaN, this method's emission peaks were 0.15 to 0.9 eV too low.", "These further numbers aren't settled. A state at a charge of 0 isn't counted, since this method can't put a further, loosely held hole on the same footing as the trapped first one. If it is counted, then by r²SCAN+rVV10's own states, at +1, 0, −1 and −2, without the trapped one, (0/−1) lies 0.21 eV above the valence-band top. A carrier in a wide orbital is counted from its band edge there, and moves with it from r²SCAN to HSE06. The energy of so spread a hole depends on the cell. At its one k-point, the perfect crystal's highest filled level lies 0.12 eV below the valence-band top.", "These numbers aren't settled, and are only for information. With the Fermi level at the valence-band top, the formation energy came out at 2.19 eV or less at a charge of 0. A bound isn't a run's energy, but that of the next charge with a weakly bound carrier added.", "With the Fermi level less than 0.17 eV below the conduction-band bottom its energy is below zero, so it would form until it had pushed the Fermi level back.", "Another form of this crystal is 2 meV per atom lower, so this one may be unstable to a distortion that this supercell can't hold."]}, "run_times": {"this_property": ["Our DFT code, r²SCAN single point, 2 runs (7 atoms): 6 s (4×4×4 k-mesh) and 11 s (245 k-points) on 4 vCPUs (AMD EPYC).", "Our DFT code, r²SCAN single point with band energies, 3 runs (7 atoms): from 7 s (4×4×4 k-mesh, bands at 3 k-points) to 11 s (4×4×4 k-mesh, bands at 49 k-points) on 4 vCPUs (AMD EPYC), summing to 26 s.", "Our DFT code, HSE06 single point with band energies (7 atoms, 5×5×5 k-mesh, bands at 2 k-points): 86 s on 16 vCPUs (AMD EPYC).", "Our DFT code, r²SCAN DFPT Γ-point phonons, permittivity and Born charges with their ground state (7 atoms, 128 k-points, further k-points of its own for the field's response): 49 s on 16 vCPUs (AMD EPYC).", "pydefect, finite-size charge corrections, 19 runs: 2 to 4 s each on 4 vCPUs (AMD EPYC), summing to 42 s.", "Its runs, timed or not, include those on the perfect crystal, and any on an element, but not those behind its hull of competing phases."]}}